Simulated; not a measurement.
{"formula": "MgTa2Co3Sb3", "space_group": "Cc", "property": "band gap", "method": {"name": "HSE06, without phonons or spin–orbit coupling, but for the values that name the coupling", "program": "dft", "known_error": "In our tests on eight compounds of Cr, Fe, Co or Ni without moments, HSE06's gap was always wider than the measured one, by 0.5 to 2.3 eV, about as much as it lay above plain r²SCAN's."}, "notes": ["The change that spin–orbit coupling makes to the gap is from HSE06 made self-consistent with it.", "Coordinates of k are in the reciprocal axes of the conventional cell."], "values": {"band_gap_eV": 1.48, "gap_type": "indirect", "valence_top_at": "Γ", "conduction_bottom_at": "zone-boundary point k = (0, 1, 0)", "least_direct_gap_eV": 1.54, "least_direct_gap_at": "zone-boundary point k = (0, 1, 0)", "band_gap_with_spin_orbit_eV": 1.46, "least_direct_gap_with_spin_orbit_eV": 1.53}, "structure": {"cell": {"a": 7.267, "b": 12.586, "c": 7.262, "beta": 109.48}, "sites": [["Mg", "4a", 0, 0.0851, 0], ["Ta", "4a", 0.001, 0.2512, 0.5054], ["Ta", "4a", 0.0058, 0.4168, 0.0053], ["Co", "4a", 0.3641, 0.4066, 0.1145], ["Co", "4a", 0.3718, 0.2408, 0.636], ["Co", "4a", 0.3954, 0.0833, 0.1363], ["Sb", "4a", 0.2443, 0.0793, 0.755], ["Sb", "4a", 0.2505, 0.2476, 0.2565], ["Sb", "4a", 0.262, 0.4188, 0.7498]], "relaxed_in": "r²SCAN", "starting_structure": "a calculated one from the Open Quantum Materials Database"}, "ground_state": {"method": "r²SCAN", "program": "dft", "energy_above_hull_meV_per_atom": 0, "band_gap_eV": 1.16, "band_gap_with_spin_orbit_eV": 1.13, "magnetic_order": "none"}, "run_times": {"this_property": ["HSE06 single point with band energies, 2 runs (18 atoms): 40 s (18 k-points, bands at 2 k-points) and 1.8 min (60 k-points, bands at 6 k-points) on 16 vCPUs (AMD EPYC).", "HSE06+SOC single point with band energies (18 atoms, 18 k-points, bands at 2 k-points): 3.2 min on 32 vCPUs (AMD EPYC).", "Together these used 2.4 vCPU-hours."]}}